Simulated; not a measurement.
{"formula": "Cs3Hf2P5S18", "space_group": "Cc", "property": "electric field gradients and quadrupole couplings", "method": {"name": "r²SCAN+rVV10", "program": "dft", "known_error": "In our tests on 74 crystals, 83 quadrupole couplings of various elements lay typically 10% from the measured ones, and within 25% four times in five, though small ones can be far off."}, "notes": ["The gradients are for atoms at rest. Vzz is the tensor's principal value of largest size. A coupling is the size of eQVzz/h, for the isotope's tabulated quadrupole moment Q (Stone, IAEA, INDC(NDS)-0833, 2021). A site's number counts its element's sites in the structure's order.", "Spin–orbit coupling is left out, which can move the gradients at and beside Hf. In our tests it moved some heavy elements' by next to nothing, and Bi's in Bi₂Se₃ by over half.", "The remaining notes are on the crystal's structure and ground state.", "The gap in r²SCAN+rVV10 is typically 20 to 30% too narrow, by our tests."], "caution": "Some of these results are doubtful; see the notes after them.", "values": {"sites": {"Cs1": {"Vzz_1e21_V_per_m2": -3.0, "asymmetry": 0.88, "isotope": "133Cs", "quadrupole_coupling_size_MHz": 0.249, "highest_NQR_line_MHz": 0.049}, "Cs2": {"Vzz_1e21_V_per_m2": -3.03, "asymmetry": 0.34, "isotope": "133Cs", "quadrupole_coupling_size_MHz": 0.251, "highest_NQR_line_MHz": 0.053}, "Cs3": {"Vzz_1e21_V_per_m2": -3.76, "asymmetry": 0.95, "isotope": "133Cs", "quadrupole_coupling_size_MHz": 0.312, "highest_NQR_line_MHz": 0.06}, "Hf1": {"Vzz_1e21_V_per_m2": -6.04, "asymmetry": 0.44, "isotope": "177Hf", "quadrupole_coupling_size_MHz": 492, "highest_NQR_line_MHz": 103}, "Hf2": {"Vzz_1e21_V_per_m2": -5.49, "asymmetry": 0.8, "isotope": "177Hf", "quadrupole_coupling_size_MHz": 448, "highest_NQR_line_MHz": 89.3}, "P1": {"Vzz_1e21_V_per_m2": 4.58, "asymmetry": 0.58}, "P2": {"Vzz_1e21_V_per_m2": 0.7, "asymmetry": 0.68}, "P3": {"Vzz_1e21_V_per_m2": 4.29, "asymmetry": 0.58}, "P4": {"Vzz_1e21_V_per_m2": 2.58, "asymmetry": 0.07}, "P5": {"Vzz_1e21_V_per_m2": 2.35, "asymmetry": 0.22}, "S1": {"Vzz_1e21_V_per_m2": 17.9, "asymmetry": 0.42, "Vzz_axis": "towards a neighbouring P", "isotope": "33S", "quadrupole_coupling_size_MHz": 30.0, "highest_NQR_line_MHz": 15.4}, "S2": {"Vzz_1e21_V_per_m2": 16.6, "asymmetry": 0.35, "Vzz_axis": "towards a neighbouring P", "isotope": "33S", "quadrupole_coupling_size_MHz": 27.9, "highest_NQR_line_MHz": 14.2}, "S3": {"Vzz_1e21_V_per_m2": 17.7, "asymmetry": 0.05, "Vzz_axis": "towards a neighbouring P", "isotope": "33S", "quadrupole_coupling_size_MHz": 29.7, "highest_NQR_line_MHz": 14.9}, "S4": {"Vzz_1e21_V_per_m2": 16.2, "asymmetry": 0.26, "Vzz_axis": "towards a neighbouring P", "isotope": "33S", "quadrupole_coupling_size_MHz": 27.2, "highest_NQR_line_MHz": 13.7}, "S5": {"Vzz_1e21_V_per_m2": -20.6, "asymmetry": 0.58, "Vzz_axis": "at 89° to its shortest bond (to P)", "isotope": "33S", "quadrupole_coupling_size_MHz": 34.5, "highest_NQR_line_MHz": 18.2}, "S6": {"Vzz_1e21_V_per_m2": 16.1, "asymmetry": 0.31, "Vzz_axis": "towards a neighbouring P", "isotope": "33S", "quadrupole_coupling_size_MHz": 27.1, "highest_NQR_line_MHz": 13.8}, "S7": {"Vzz_1e21_V_per_m2": 16.4, "asymmetry": 0.27, "Vzz_axis": "towards a neighbouring P", "isotope": "33S", "quadrupole_coupling_size_MHz": 27.4, "highest_NQR_line_MHz": 13.9}, "S8": {"Vzz_1e21_V_per_m2": 17.7, "asymmetry": 0.05, "Vzz_axis": "towards a neighbouring P", "isotope": "33S", "quadrupole_coupling_size_MHz": 29.7, "highest_NQR_line_MHz": 14.9}, "S9": {"Vzz_1e21_V_per_m2": 17.8, "asymmetry": 0.4, "Vzz_axis": "towards a neighbouring P", "isotope": "33S", "quadrupole_coupling_size_MHz": 29.9, "highest_NQR_line_MHz": 15.4}, "S10": {"Vzz_1e21_V_per_m2": 16.1, "asymmetry": 0.27, "Vzz_axis": "towards a neighbouring P", "isotope": "33S", "quadrupole_coupling_size_MHz": 27.1, "highest_NQR_line_MHz": 13.7}, "S11": {"Vzz_1e21_V_per_m2": 19.0, "asymmetry": 0.15, "Vzz_axis": "towards a neighbouring P", "isotope": "33S", "quadrupole_coupling_size_MHz": 31.8, "highest_NQR_line_MHz": 16.0}, "S12": {"Vzz_1e21_V_per_m2": -20.4, "asymmetry": 0.6, "Vzz_axis": "at 89° to its shortest bond (to P)", "isotope": "33S", "quadrupole_coupling_size_MHz": 34.2, "highest_NQR_line_MHz": 18.1}, "S13": {"Vzz_1e21_V_per_m2": 18.2, "asymmetry": 0.23, "Vzz_axis": "towards a neighbouring P", "isotope": "33S", "quadrupole_coupling_size_MHz": 30.5, "highest_NQR_line_MHz": 15.4}, "S14": {"Vzz_1e21_V_per_m2": 16.9, "asymmetry": 0.37, "Vzz_axis": "towards a neighbouring P", "isotope": "33S", "quadrupole_coupling_size_MHz": 28.4, "highest_NQR_line_MHz": 14.5}, "S15": {"Vzz_1e21_V_per_m2": 18.0, "asymmetry": 0.2, "Vzz_axis": "towards a neighbouring P", "isotope": "33S", "quadrupole_coupling_size_MHz": 30.2, "highest_NQR_line_MHz": 15.2}, "S16": {"Vzz_1e21_V_per_m2": 16.6, "asymmetry": 0.36, "Vzz_axis": "towards a neighbouring P", "isotope": "33S", "quadrupole_coupling_size_MHz": 27.9, "highest_NQR_line_MHz": 14.3}, "S17": {"Vzz_1e21_V_per_m2": 16.6, "asymmetry": 0.38, "Vzz_axis": "towards a neighbouring P", "isotope": "33S", "quadrupole_coupling_size_MHz": 27.9, "highest_NQR_line_MHz": 14.3}, "S18": {"Vzz_1e21_V_per_m2": 18.8, "asymmetry": 0.18, "Vzz_axis": "towards a neighbouring P", "isotope": "33S", "quadrupole_coupling_size_MHz": 31.6, "highest_NQR_line_MHz": 15.9}}}, "structure": {"cell": {"a": 9.333, "b": 9.864, "c": 34.042, "beta": 94.36}, "sites": [["Cs", "4a", 0, 0.0998, 0], ["Cs", "4a", 0.0085, 0.3945, 0.2047], ["Cs", "4a", 0.4216, 0.1388, 0.8903], ["Hf", "4a", 0.0631, 0.0855, 0.7903], ["Hf", "4a", 0.4558, 0.2942, 0.0994], ["P", "4a", 0.0288, 0.2447, 0.8744], ["P", "4a", 0.0376, 0.1473, 0.6944], ["P", "4a", 0.0935, 0.2763, 0.515], ["P", "4a", 0.1637, 0.4666, 0.0804], ["P", "4a", 0.2397, 0.1919, 0.3097], ["S", "4a", 0.0228, 0.1825, 0.304], ["S", "4a", 0.0342, 0.0416, 0.8652], ["S", "4a", 0.1038, 0.3209, 0.9252], ["S", "4a", 0.118, 0.3164, 0.8258], ["S", "4a", 0.1332, 0.4924, 0.5189], ["S", "4a", 0.1474, 0.2565, 0.7382], ["S", "4a", 0.1586, 0.1126, 0.648], ["S", "4a", 0.1619, 0.2241, 0.4638], ["S", "4a", 0.1664, 0.2634, 0.0872], ["S", "4a", 0.1904, 0.18, 0.5627], ["S", "4a", 0.2964, 0.3568, 0.2789], ["S", "4a", 0.301, 0.2059, 0.3708], ["S", "4a", 0.3181, 0.0117, 0.2909], ["S", "4a", 0.3616, 0.2536, 0.1697], ["S", "4a", 0.3617, 0.462, 0.5997], ["S", "4a", 0.3829, 0.2465, 0.0248], ["S", "4a", 0.4883, 0.4731, 0.7228], ["S", "4a", 0.4997, 0.0397, 0.1102]], "relaxed_in": "r²SCAN+rVV10", "starting_structure": "a measured one from the Crystallography Open Database"}, "ground_state": {"method": "r²SCAN+rVV10", "program": "dft", "energy_above_hull_meV_per_atom": 0, "magnetic_order": "none"}, "notes_on_the_results": {"notes": ["By Löwdin's projections, S11's p orbital along the axis of Vzz holds 1.16 electrons, and the two across it 1.69 each on average; S12's p orbital along the axis of Vzz holds 1.81 electrons, and the two across it 1.29 each on average; S5's p orbital along the axis of Vzz holds 1.81 electrons, and the two across it 1.29 each on average. These counts move charge from anions to cations, so they compare only between sites with like neighbours, and to about 0.03 electron. In our tests such counts followed large changes of a gradient, but not always those of about 10%.", "Where the asymmetry is near 1, Vzz's sign and axis say little."]}, "run_times": {"this_property": ["r²SCAN+rVV10 single point with electric field gradients (56 atoms, 32 k-points): 89 s on 16 vCPUs (AMD EPYC).", "r²SCAN+rVV10 single point (56 atoms, 32 k-points): 2.1 min on 16 vCPUs (AMD EPYC).", "Together these used 58 vCPU-minutes."]}}